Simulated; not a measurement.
{"formula": "TeO2", "space_group": "P-1", "property": "band gap", "method": {"name": "HSE06, without phonons or spin–orbit coupling, but for the values that name the coupling", "program": "dft", "known_error": "In our tests on 150 semiconductors to which it gave 1 to 4 eV, HSE06 missed the measured gap by 0.3 eV on average, and was up to about 1 eV too narrow in ionic ones."}, "notes": ["HSE06's band edges were sought on its k-mesh, at points where the ground state's bands lie at or near their edges, and where its own levels pointed to a narrower gap. So a place that symmetry doesn't fix is usually taken from those bands, and is only rough.", "The change that spin–orbit coupling makes to the gap is from HSE06 made self-consistent with it.", "In our tests on 16 gaps under 4 eV, HSE06 with the coupling was 0.2 eV narrower than measured on average, and it can be 1 eV narrower in an ionic crystal.", "Coordinates of k are in the reciprocal axes of the conventional cell."], "caution": "The crystal's structure or ground state is in some doubt; see the notes after the results.", "values": {"band_gap_eV": 3.81, "gap_type": "indirect", "valence_top_at": "near k = (0.4, 0.45, −0.37)", "conduction_bottom_at": "near k = (0.11, −0.31, 0.04)", "least_direct_gap_eV": 3.88, "least_direct_gap_at": "zone-boundary point k = (0.5, 0.5, 0.5)", "band_gap_with_spin_orbit_eV": 3.76, "least_direct_gap_with_spin_orbit_eV": 3.84}, "measured": ["Measured on TeO2 (P41212): band gap 3.58 eV (powder, 295 K, diffuse reflectance).", "Measured on TeO2 (α, P41212): optical gap 3.75 eV.", "Measured on TeO2 (amorphous): optical gap 3.79 eV (bulk glass).", "Measured on TeO2 (alpha-TeO2 (paratellurite), P41212): smallest direct gap 3.79 eV (powder, diffuse reflectance spectroscopy)."], "structure": {"cell": {"a": 5.794, "b": 7.071, "c": 7.866, "alpha": 73.79, "beta": 93.96, "gamma": 69.18}, "sites": [["Te", "2i", 0.0424, 0.4615, 0.2504], ["Te", "2i", 0.2472, 0.8218, 0.9763], ["Te", "2i", 0.3876, 0.8699, 0.4121], ["O", "2i", -0.0259, 0.8538, 0.1124], ["O", "2i", 0.0949, 0.1718, 0.2648], ["O", "2i", 0.2548, 0.497, 0.0793], ["O", "2i", 0.282, 0.4056, 0.4534], ["O", "2i", 0.3924, 0.9833, 0.6323], ["O", "2i", 0.4647, 0.8177, 0.1709]], "relaxed_in": "r²SCAN", "starting_structure": "a calculated one from the Open Quantum Materials Database"}, "ground_state": {"method": "r²SCAN", "program": "dft", "energy_above_hull_meV_per_atom": 27, "band_gap_eV": 3.11, "band_gap_with_spin_orbit_eV": 3.06, "magnetic_order": "none"}, "notes_on_the_results": {"notes": ["The remaining notes are on the crystal's structure and ground state.", "The crystal's relaxation moved far from the starting structure.", "The crystal lies 27 meV per atom above another structure of this formula, a measured one (COD 1520934) in space group P2_12_12_1, whose strongest bonds, judged by their lengths, form a three-dimensional network.", "Another structure of this formula, a measured one (COD 1530871) in space group P4_32_12, whose strongest bonds, judged by their lengths, form a three-dimensional network, lies 26 meV per atom below the crystal."]}, "run_times": {"this_property": ["HSE06 single point with band energies, 2 runs (18 atoms): 21 s (18 k-points, bands at 4 k-points) and 33 s (24 k-points, bands at 10 k-points) on 16 vCPUs (AMD EPYC).", "HSE06+SOC single point with band energies (18 atoms, 18 k-points, bands at 4 k-points): 95 s on 32 vCPUs (AMD EPYC).", "Together these used 65 vCPU-minutes."]}}